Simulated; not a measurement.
{"formula": "Li6TeO6", "space_group": "R-3", "property": "Bader charges", "method": {"name": "r²SCAN, with Bader's analysis of the density", "program": "our DFT code", "known_error": "In our tests on over 100 crystals, our DFT code's and VASP's mean charges of an element differed by 0.01 e in the median, and by about 0.3 e at most, in perchlorates, where our DFT code's match a calculation with all the electrons."}, "notes": ["A Bader charge is not an oxidation state: in a salt it's usually smaller, and in an alloy it also counts how the atoms share the space.", "Our own script averages the atoms' charges, and gives any maximum of the density on a bond between two like atoms of a non-metal or metalloid to those atoms.", "The values leave out spin–orbit coupling.", "The remaining notes are on the crystal's structure and ground state.", "The gap in r²SCAN is typically 20 to 30% too narrow, by our tests."], "caution": "The crystal's structure or ground state is in some doubt; see the notes after the results.", "structure": {"cell": {"a": 7.889, "c": 6.96}, "sites": [["Li", "18f", 0.0272, 0.2685, 0.6731], ["Te", "3a", 0, 0, 0], ["O", "18f", 0.0642, 0.225, 0.1592]], "relaxed_in": "r²SCAN", "starting_structure": "a measured one from the Crystallography Open Database"}, "values": {"mean_charges_e": {"Li": 0.9, "Te": 3.41, "O": -1.46}, "mean_basin_volumes_Å3": {"Li": 3.1, "Te": 8.3, "O": 16.2}}, "ground_state": {"method": "r²SCAN", "program": "our DFT code", "energy_above_hull_meV_per_atom": 0, "magnetic_order": "none"}, "notes_on_the_results": {"notes": ["The remaining notes are on the crystal's structure and ground state.", "Learned potentials relaxed some other structures of this formula and put them higher, and DFT didn't calculate them, so one may still be lower."]}, "run_times": {"this_property": ["Our DFT code, r²SCAN single point with Bader charges (13 atoms, 325 k-points): 15 s on 4 vCPUs (AMD EPYC)."]}}